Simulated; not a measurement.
{"formula": "BaSrPd", "space_group": "Imma", "property": "electric field gradients and quadrupole couplings", "method": {"name": "r²SCAN", "program": "our DFT code", "known_error": "In our tests on 74 crystals, 83 quadrupole couplings of various elements lay typically 10% from the measured ones, and within 25% four times in five, though small ones can be far off."}, "notes": ["The gradients are for atoms at rest. Vzz is the tensor's principal value of largest size. A coupling is the size of eQVzz/h, for the isotope's tabulated quadrupole moment Q (Stone, IAEA, INDC(NDS)-0833, 2021).", "The gradient at Pd is what is left of large parts that cancel. In our repeats of gradients over 0.3 × 10²¹ V/m² that passed our other checks, our DFT code's and VASP's sizes differed by over a quarter at 3 of 36 sites of Pd and 12 of 55 of Pt."], "caution": "Some of these results are doubtful; see the notes after them.", "values": {"sites": {"Ba": {"Vzz_1e21_V_per_m2": -6.08, "asymmetry": 0.56, "Vzz_axis": "along b (towards a neighbouring Pd)", "isotope": "137Ba", "quadrupole_coupling_size_MHz": 34.7, "highest_NQR_line_MHz": 18.2}, "Sr": {"Vzz_1e21_V_per_m2": 5.83, "asymmetry": 0.83, "isotope": "87Sr", "quadrupole_coupling_size_MHz": 43.0, "highest_NQR_line_MHz": 6.75}, "Pd": {"Vzz_1e21_V_per_m2": -1.87, "asymmetry": 0.67, "isotope": "105Pd", "quadrupole_coupling_size_MHz": 29.9, "highest_NQR_line_MHz": 8.35}}}, "structure": {"cell": {"a": 6.156, "b": 6.318, "c": 13.186}, "sites": [["Ba", "4e", 0, 0.25, 0.1099], ["Sr", "4e", 0, 0.25, 0.6404], ["Pd", "4e", 0, 0.25, 0.8721]], "relaxed_in": "r²SCAN", "starting_structure": "a calculated one from the Alexandria database"}, "ground_state": {"method": "r²SCAN", "program": "our DFT code", "energy_above_hull_meV_per_atom": 30, "magnetic_order": "none"}, "notes_on_the_results": {"notes": ["At Sr and Pd, a coarser mesh of k-points may change the gradient by up to a quarter, or by 0.04 × 10²¹ V/m² where it is small.", "Where the asymmetry is near 1, Vzz's sign and axis say little."]}, "run_times": {"this_property": ["Our DFT code, r²SCAN single point with electric field gradients, 2 runs (6 atoms): 11 s (768 k-points) and 15 s (1,600 k-points) on 16 vCPUs (Intel Xeon)."]}}